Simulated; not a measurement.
{"formula": "GdSb", "space_group": "Fm-3m", "property": "magnetic moments under pressure", "method": {"name": "r²SCAN+rVV10, from cells of slightly less and more volume with the shape and atoms relaxed, at 0 K", "program": "dft", "known_error": "In our tests of r²SCAN on three strongly magnetic metals, the net moment's fall with pressure was within 12% of the measured one in two of them, but three times too small in YFe₂, and in 29 crystals whose d ln m/d ln V was 1 or more, another meta-GGA found no magnetic order in half, and typically differed by a factor of two in the rest."}, "notes": ["The values leave out spin–orbit coupling."], "caution": "The crystal's structure or ground state is in some doubt; see the notes after the results.", "values": {"log_moment_slope_with_log_volume": 0.02, "hydrostatic_bulk_modulus_GPa": 63.1}, "structure": {"cell": {"a": 6.236}, "sites": [["Gd", "4a", 0, 0, 0], ["Sb", "4b", 0.5, 0.5, 0.5]], "relaxed_in": "r²SCAN+rVV10", "starting_structure": "a measured one from the Crystallography Open Database"}, "ground_state": {"method": "r²SCAN+rVV10", "program": "dft", "energy_above_hull_meV_per_atom": 0, "magnetic_order": "antiferromagnetic"}, "notes_on_the_results": {"notes": ["With 2% less and more volume (steps of 0.02 in ln V), and the shape and atoms relaxed, in the same magnetic order, the pressure changes by +1.31 and −1.21 GPa, which is a bulk modulus of 63.1 GPa.", "The integral of the spin density's size, which is 3.64 μB per atom, changes by −0.04% when squeezed and by +0.04% when stretched, so d ln m/d ln V is 0.02.", "The remaining notes are on the crystal's structure and ground state.", "r²SCAN+rVV10 can choose the wrong magnetic order in a metal."]}, "run_times": {"this_property": ["r²SCAN+rVV10 relaxation in a fixed cell, 5 runs (4 atoms, 2,025 k-points, spin-polarised, 1 step): 12 to 18 s each on 16 vCPUs (AMD EPYC), summing to 77 s."]}}